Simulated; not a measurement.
{"formula": "Sr2AgZn", "space_group": "P2_1/m", "property": "relaxed structure and formation energy", "method": {"name": "r²SCAN", "program": "dft", "known_error": "On alloys and other crystals with few anions or none in our tests, it missed measured formation enthalpies by 0.05 eV per atom and volumes by 1.5% on average. Its competing phases and elements may have used any of our builds. Put on one zero, their energies agreed within 0.13 meV per atom in nine of ten, but about one magnetic run in fifty ended in another state."}, "notes": ["A learned potential took the relaxation's first steps, and DFT finished it. No distortion of lower symmetry was looked for, except any that an order of spins or orbitals brings, so the crystal may be unstable against one.", "The hull is built from a list of measured and predicted phases of these elements, in the same method. Most of those were relaxed by a learned potential and then loosely by DFT, which in a few left the potential's cell as it was.", "In our tests the cohesive energies of 22 transition metals missed by 0.4 eV per atom on average, and a compound carries its elements' errors in proportion.", "The states at the Fermi level are averaged over about 0.1 eV.", "A label such as Sr1 counts that element's sites, in the structure's order.", "The formation energy is relative to fcc Sr (ferromagnetic in r²SCAN, unlike the real metal; the moments lower that metal by about 8 meV per Sr atom), fcc Ag and hcp Zn."], "values": {"formation_energy_eV_per_atom": -0.239, "energy_above_hull_meV_per_atom": 6, "cohesive_energy_eV_per_atom": 2.22, "band_gap_eV": 0.0, "states_at_fermi_level_per_eV_per_atom": 0.67, "unenhanced_sommerfeld_coefficient_mJ_per_K2_per_mol_of_atoms": 1.59, "density_g_per_cm3": 4.57, "volume_Å3_per_atom": 31.64, "magnetic_order": "none", "dimensions_of_bonding": 3, "is_polar": false, "nearest_neighbours_Å": {"Ag–Zn": 2.71, "Sr–Ag": 3.32}, "neighbours": {"Sr1": "3 Ag (1 at 3.32 and 2 at 3.41 Å), 4 Zn (1 at 3.34, 2 at 3.40 and 1 at 3.53 Å) and 6 Sr (2 at 4.08, 2 at 4.15 and 2 at 4.16 Å)", "Sr2": "4 Ag (1 at 3.33, 2 at 3.41 and 1 at 3.54 Å), 3 Zn (1 at 3.33 and 2 at 3.40 Å) and 6 Sr (2 at 4.10 and 4 at 4.15 Å)", "Ag": "2 Zn at 2.71 Å (117° apart) and 7 Sr at 3.32 to 3.54 Å", "Zn": "2 Ag at 2.71 Å (117° apart) and 7 Sr at 3.33 to 3.53 Å"}, "lowest_mixture_of_other_formulas": [{"formula": "SrZn", "space_group": "Pnma", "share_of_atoms": 0.5, "formation_energy_eV_per_atom": -0.201, "structure_is_from": "the Materials Project"}, {"formula": "SrAg", "space_group": "Pnma", "share_of_atoms": 0.5, "formation_energy_eV_per_atom": -0.289, "structure_is_from": "the Materials Project"}], "energy_above_that_mixture_meV_per_atom": 6}, "structure": {"cell": {"a": 6.373, "b": 4.618, "c": 9.112, "beta": 109.29}, "sites": [["Sr", "2e", 0.2126, 0.25, 0.4294], ["Sr", "2e", 0.7136, 0.25, 0.9286], ["Ag", "2e", 0.1616, 0.25, 0.7801], ["Zn", "2e", 0.6585, 0.25, 0.2799]], "relaxed_in": "r²SCAN", "before_relaxation": {"source": "a calculated one from the Alexandria database", "space_group": "P2_1/m", "cell": {"a": 6.391, "b": 4.722, "c": 9.056, "beta": 110.46}, "sites": [["Sr", "2e", 0.2124, 0.25, 0.4293], ["Sr", "2e", 0.7135, 0.25, 0.9288], ["Ag", "2e", 0.157, 0.25, 0.7816], ["Zn", "2e", 0.6543, 0.25, 0.2819]]}}, "notes_on_the_results": {"notes": ["Another structure of this formula, one from OQMD in space group Amm2, lies 2 meV per atom below the crystal, which counts as a tie, and has nearly the same volume.", "Weak moments appear on a coarse mesh of k-points, but not on the finest."]}, "run_times": {"relaxation_and_ground_state": ["The learned potential PET-MAD, first guess at the structure, which DFT may not use (8 atoms): 9 s on 4 vCPUs (AMD EPYC).", "r²SCAN single point, 8 runs (8 atoms): from 11 s (120 k-points, light settings) to 2.3 min (120 k-points, spin-polarised, light settings) on 4 vCPUs (AMD EPYC), summing to 7.6 min.", "r²SCAN single point, 3 runs (spin-polarised): from 20 s (16 atoms, 60 k-points, light settings) to 53 s (8 atoms, 378 k-points) on 16 vCPUs (AMD EPYC), summing to 1.8 min.", "r²SCAN relaxation, 2 runs (8 atoms, spin-polarised): 49 s (144 k-points, 5 steps) and 2.3 min (378 k-points, 6 steps) on 16 vCPUs (AMD EPYC).", "r²SCAN single point with band energies (8 atoms, 180 k-points, bands at 272 k-points): 14 s on 16 vCPUs (AMD EPYC).", "Together these used 1.9 vCPU-hours."]}}